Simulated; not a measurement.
{"material": "amorphous SiO₂/largely crystalline HfO₂ with an oxide layer of Ag, at 10.9×10¹⁴ cations/cm²", "family": "thinner and thicker dipole layers between amorphous silica and largely crystalline hafnia", "design": {"dopant": "Ag", "codopant": null, "share": 50, "cations": 12}, "added_cations_1e14_per_cm2": {"Ag": 10.88}, "method": "Learned potentials made this structure. NEP89 quenched the two films, and PET-MAD relaxed them, and then, with every mass set to 25 u, melted the middle of the stack at 5000 K, held it at 3200 K for 4.5 ps, cooled it to 1400 K in 9 ps and then to 100 K, and relaxed it. r²SCAN at 500 eV (PAW, Γ point, dipole correction) then relaxed it for up to 12 steps, towards 0.12 eV/Å. Atoms tagged 0 stayed where the potentials put them, and those tagged 2 moved as one body. The undoped stacks' and crystalline oxides' values were calculated beforehand in the DFT code, with the same PAW files. A threshold shift is the vacuum step of a blank, which is the same stack with a layer of HfO₂, less this stack's. The blank's layer has as many cations as this one. What HSE06 adds to the blank is taken from a blank with eight. No cell was tested for whether bonds still join the silica to the hafnia.", "check_against_measurements": "At this dose the method failed its check. With La, Al and Y, mean shifts from the blank were 0.37 V off, where predicting no shift gives 0.29, though the three came out in the measured order. From the stack with no layer, which wasn't the check's zero, they were 0.20 V off. The measured values were interpolated or scaled from other doses, and the other elements and quantities are unchecked at this one. No measured shift was compared for Ag.", "limits": "There is no silicon channel, gate metal or fixed charge, and the layer was put at the interface by hand. The potentials have no explicit long-range electrostatics. PET-MAD's energies favour large dipoles more than r²SCAN's do, so it probably exaggerates differences between layers. The slab's free faces can set its gap. The melt's height is fixed by an assumed volume for each oxide, which the added thickness mostly repeats.", "note": "This is one small glass. Its step scatters from glass to glass by 0.6 to 1.2 V, depending on the layer, so only the mean of many is a prediction. A state's shares are as the DFT code divides it among the atoms, and another division would give other shares.", "zero_of_the_shifts": "The blank only adds HfO₂ to HfO₂, which should shift nothing, yet its vacuum step lies 0.41 ± 0.05 V from that of the stack with no layer, for an unknown cause. So the zero of these shifts is unsure by about that much, and those from the blank were mostly more negative than the measured ones.", "threshold_shift_of_all_cells_V": {"mean": -1.134, "standard_error": 0.082, "cells": 111, "mean_from_the_stack_with_no_layer": -0.73}, "r2SCAN": {"vacuum_step_hafnia_less_silica_eV": -1.848, "slab_gap_eV": 1.657, "highest_filled_state_shares": {"O": 0.38, "Si": 0.01, "Hf": 0.01, "Ag": 0.61}, "lowest_empty_state_shares": {"O": 0.37, "Si": 0.02, "Hf": 0.02, "Ag": 0.59}, "threshold_shift_V": 0.502, "largest_force_left_eV_per_angstrom": 0.088, "dopants": {"Ag": {"effective_coordination_number": 2.28, "oxygen_bond_angstrom": 2.202, "share_of_its_oxygens_on_Si": 0.63, "share_of_its_oxygens_on_Hf": 0.42}}, "Si_O_Si_bridges": 42, "oxygens_on_one_Si": 12, "O_O_bonds": 0}, "HSE06_on_that_structure": {"vacuum_step_hafnia_less_silica_eV": -2.029, "slab_gap_eV": 2.582}, "structure_from_the_learned_potentials": {"cell_angstrom": [10.5, 10.5, 29.0], "elements": "O Si Si Si O O O Si O O O O O O O Si O O Si Si O O Si O O Si O O Si O Si O Si O Si O O O Si O O O O O Si Si O O O Si O O O O Si O O Si O O O O O Si O Si O Si Si Si O O O O Hf O O O Hf Hf O Hf O Hf Hf O O Hf O O O O Hf O O O O Hf Hf O O O Hf O O Hf O O O O Hf O Hf Hf O O Hf Hf Hf O O O O O O O O O Hf O O Hf Hf Hf Hf O O O O Hf O O O O Ag Ag Ag O Ag Ag Ag O O Ag O Ag Ag Ag O O Ag Ag", "tags": "000101011001010100111011011100010111100000010000100101010111101011000101121212111112222212121112122222221121222112121211212212111121221211222111111111111111111111", "positions_angstrom": [[7.743, 0.365, 5.375], [9.655, 6.299, 7.993], [7.18, 1.645, 6.25], [9.264, 7.137, 10.961], [1.966, 5.513, 5.577], [2.753, 3.912, 9.56], [10.245, 7.582, 7.208], [2.755, 9.658, 10.076], [1.421, 10.446, 10.724], [6.762, 8.245, 5.18], [7.498, 1.3, 7.828], [9.494, 0.734, 10.274], [8.402, 5.485, 7.343], [3.842, 0.255, 13.045], [0.429, 5.288, 7.915], [8.049, 1.67, 16.635], [3.124, 0.401, 6.601], [3.268, 7.054, 7.339], [4.468, 7.292, 11.012], [2.025, 3.42, 10.921], [7.845, 7.173, 11.717], [9.973, 4.476, 5.623], [7.022, 8.395, 12.443], [5.527, 2.04, 11.81], [5.882, 6.712, 7.168], [10.116, 5.694, 15.616], [9.688, 8.697, 10.694], [7.322, 9.932, 9.851], [1.796, 0.036, 7.471], [5.55, 1.588, 6.05], [4.544, 6.226, 7.926], [3.137, 8.257, 10.767], [3.195, 3.532, 8.017], [9.17, 6.527, 9.486], [0.214, 5.008, 12.752], [7.591, 2.771, 15.503], [0.509, 5.66, 14.248], [1.057, 1.199, 8.365], [6.973, 10.341, 8.377], [4.412, 6.795, 5.041], [4.245, 4.676, 7.543], [9.366, 8.758, 5.189], [4.045, 2.17, 8.126], [7.105, 8.32, 14.033], [7.913, 9.271, 5.769], [8.308, 4.665, 5.946], [7.144, 5.593, 5.142], [2.264, 9.379, 8.516], [1.644, 4.564, 12.004], [2.872, 6.86, 5.761], [5.365, 10.351, 8.019], [4.749, 6.6, 9.52], [7.734, 9.245, 7.418], [3.911, 0.273, 10.399], [6.051, 6.814, 5.556], [0.708, 2.583, 10.513], [7.751, 3.126, 5.92], [8.653, 9.951, 10.775], [0.875, 9.523, 14.982], [5.598, 8.327, 11.636], [2.962, 2.379, 11.769], [1.903, 3.441, 7.005], [10.287, 6.29, 11.841], [0.908, 4.65, 6.482], [4.265, 6.131, 12.105], [4.149, 1.181, 11.767], [0.64, 10.018, 6.5], [0.274, 8.526, 6.009], [4.538, 0.976, 7.168], [0.528, 1.107, 9.926], [1.712, 7.989, 5.371], [7.906, 9.81, 12.206], [7.498, 4.045, 20.38], [2.137, 5.784, 22.138], [7.541, 4.535, 16.704], [10.11, 2.289, 21.931], [9.553, 1.229, 16.246], [2.138, 9.285, 22.141], [2.948, 2.134, 19.91], [2.91, 5.906, 20.008], [1.775, 5.845, 18.366], [8.116, 5.912, 19.968], [6.584, 0.704, 20.246], [3.604, 9.283, 23.538], [6.268, 0.54, 22.436], [7.383, 2.292, 22.139], [4.855, 5.79, 21.954], [6.268, 7.538, 22.437], [2.983, 4.229, 15.784], [4.898, 0.537, 23.911], [7.058, 0.476, 16.98], [7.714, 4.04, 23.955], [7.667, 9.33, 19.885], [6.677, 7.417, 20.371], [10.193, 2.767, 19.316], [7.38, 9.29, 22.142], [9.825, 5.472, 19.022], [3.603, 2.283, 23.538], [8.86, 2.289, 23.519], [10.153, 7.539, 23.886], [7.712, 0.541, 23.954], [10.109, 5.788, 21.931], [3.602, 5.784, 23.536], [4.855, 9.289, 21.955], [6.178, 9.175, 18.557], [8.47, 2.231, 19.997], [2.455, 7.533, 23.955], [3.774, 0.186, 19.124], [2.456, 4.034, 23.954], [4.899, 7.535, 23.912], [1.024, 0.534, 22.419], [10.331, 4.315, 16.515], [0.265, 7.315, 18.463], [1.024, 4.034, 22.416], [4.29, 7.686, 16.874], [2.455, 0.533, 23.959], [4.162, 3.697, 17.259], [8.86, 5.788, 23.519], [0.709, 4.055, 18.29], [2.034, 4.017, 20.336], [10.154, 4.035, 23.887], [9.046, 7.912, 19.366], [10.151, 0.538, 23.887], [4.899, 4.037, 23.913], [4.745, 2.594, 19.134], [4.856, 2.29, 21.956], [3.899, 7.726, 19.756], [8.974, 0.306, 19.592], [2.533, 9.294, 19.872], [1.396, 7.458, 20.353], [2.138, 2.282, 22.141], [5.369, 7.214, 18.426], [1.023, 7.535, 22.417], [8.859, 9.288, 23.519], [5.54, 0.794, 18.362], [7.382, 5.789, 22.14], [4.692, 1.789, 16.749], [10.488, 7.003, 16.508], [7.714, 7.538, 23.953], [6.268, 4.039, 22.437], [10.109, 9.288, 21.931], [7.86, 2.712, 17.976], [1.621, 0.581, 20.38], [4.371, 5.33, 18.76], [4.352, 0.939, 14.911], [6.621, 2.33, 13.631], [0.058, 0.216, 17.939], [8.498, 5.679, 15.416], [2.548, 8.496, 15.852], [5.053, 4.166, 11.916], [1.312, 10.174, 13.033], [9.763, 3.753, 12.874], [2.292, 2.732, 18.099], [10.005, 2.372, 14.422], [7.131, 5.966, 18.205], [9.242, 9.008, 14.743], [2.483, 3.007, 14.09], [5.599, 7.998, 15.354], [1.414, 9.001, 18.287], [5.685, 4.614, 16.352], [3.7, 5.629, 14.212], [1.65, 0.906, 15.797]]}, "structure_after_r2SCAN": {"cell_angstrom": [10.5, 10.5, 29.0], "elements": "O Si Si Si O O O Si O O O O O O O Si O O Si Si O O Si O O Si O O Si O Si O Si O Si O O O Si O O O O O Si Si O O O Si O O O O Si O O Si O O O O O Si O Si O Si Si Si O O O O Hf O O O Hf Hf O Hf O Hf Hf O O Hf O O O O Hf O O O O Hf Hf O O O Hf O O Hf O O O O Hf O Hf Hf O O Hf Hf Hf O O O O O O O O O Hf O O Hf Hf Hf Hf O O O O Hf O O O O Ag Ag Ag O Ag Ag Ag O O Ag O Ag Ag Ag O O Ag Ag", "tags": "000101011001010100111011011100010111100000010000100101010111101011000101121212111112222212121112122222221121222112121211212212111121221211222111111111111111111111", "positions_angstrom": [[7.743, 0.365, 5.375], [9.655, 6.299, 7.993], [7.18, 1.645, 6.25], [9.274, 7.134, 10.925], [1.966, 5.513, 5.577], [2.751, 3.945, 9.543], [10.245, 7.582, 7.208], [2.761, 9.644, 10.051], [1.453, 10.453, 10.724], [6.762, 8.245, 5.18], [7.498, 1.3, 7.828], [9.517, 0.729, 10.285], [8.402, 5.485, 7.343], [4.055, 0.154, 12.72], [0.429, 5.288, 7.915], [7.701, 1.444, 16.292], [3.124, 0.401, 6.601], [3.268, 7.054, 7.339], [4.467, 7.277, 10.998], [2.067, 3.391, 10.898], [7.924, 7.174, 11.793], [9.973, 4.476, 5.623], [7.031, 8.394, 12.431], [5.606, 2.051, 11.367], [5.882, 6.712, 7.168], [9.683, 5.587, 15.296], [9.716, 8.694, 10.701], [7.349, 9.92, 9.841], [1.796, 0.036, 7.471], [5.55, 1.588, 6.05], [4.544, 6.226, 7.926], [3.154, 8.264, 10.769], [3.195, 3.532, 8.017], [9.074, 6.594, 9.434], [0.14, 4.905, 12.589], [7.296, 2.568, 15.166], [0.246, 5.594, 14.08], [1.057, 1.199, 8.365], [6.973, 10.341, 8.377], [4.412, 6.795, 5.041], [4.245, 4.676, 7.543], [9.366, 8.758, 5.189], [4.045, 2.17, 8.126], [7.027, 8.37, 14.019], [7.913, 9.271, 5.769], [8.308, 4.665, 5.946], [7.144, 5.593, 5.142], [2.264, 9.379, 8.516], [1.655, 4.473, 12.034], [2.872, 6.86, 5.761], [5.365, 10.351, 8.019], [4.747, 6.593, 9.508], [7.734, 9.245, 7.418], [3.914, 0.277, 10.173], [6.051, 6.814, 5.556], [0.74, 2.571, 10.504], [7.751, 3.126, 5.92], [8.675, 9.942, 10.767], [0.88, 9.684, 14.896], [5.647, 8.274, 11.572], [3.046, 2.342, 11.667], [1.903, 3.441, 7.005], [10.335, 6.175, 11.622], [0.908, 4.65, 6.482], [4.231, 6.108, 12.069], [4.252, 1.177, 11.504], [0.64, 10.018, 6.5], [0.274, 8.526, 6.009], [4.538, 0.976, 7.168], [0.548, 1.098, 9.926], [1.712, 7.989, 5.371], [7.921, 9.811, 12.196], [7.176, 3.798, 20.037], [1.781, 5.533, 21.771], [7.226, 4.328, 16.286], [9.754, 2.038, 21.564], [9.193, 0.986, 15.905], [1.782, 9.034, 21.774], [2.559, 1.87, 19.542], [2.548, 5.671, 19.638], [1.429, 5.632, 17.989], [7.795, 5.662, 19.617], [6.191, 0.434, 19.903], [3.247, 9.032, 23.171], [5.912, 0.29, 22.069], [7.027, 2.041, 21.772], [4.499, 5.539, 21.587], [5.912, 7.288, 22.07], [2.528, 4.095, 15.646], [4.542, 0.286, 23.544], [6.692, 0.258, 16.629], [7.358, 3.79, 23.588], [7.29, 9.084, 19.532], [6.327, 7.167, 20.015], [9.873, 2.556, 18.915], [7.024, 9.039, 21.774], [9.527, 5.236, 18.722], [3.247, 2.032, 23.171], [8.504, 2.038, 23.152], [9.796, 7.288, 23.519], [7.356, 0.291, 23.587], [9.753, 5.537, 21.564], [3.246, 5.533, 23.169], [4.499, 9.038, 21.588], [5.823, 8.924, 18.196], [8.176, 2.011, 19.615], [2.099, 7.282, 23.588], [3.408, -0.058, 18.736], [2.099, 3.783, 23.587], [4.543, 7.284, 23.544], [0.668, 0.283, 22.052], [9.805, 4.195, 16.206], [-0.099, 7.098, 18.142], [0.667, 3.783, 22.049], [4.006, 7.324, 16.51], [2.099, 0.282, 23.592], [3.855, 3.536, 16.954], [8.504, 5.537, 23.152], [0.379, 3.843, 17.867], [1.674, 3.772, 19.939], [9.798, 3.784, 23.52], [8.693, 7.67, 19.068], [9.795, 0.288, 23.52], [4.543, 3.786, 23.545], [4.353, 2.367, 18.838], [4.5, 2.04, 21.588], [3.55, 7.474, 19.388], [8.599, 0.072, 19.286], [2.195, 9.043, 19.511], [1.046, 7.22, 20.007], [1.782, 2.031, 21.773], [5.058, 6.95, 18.086], [0.667, 7.284, 22.049], [8.503, 9.037, 23.152], [5.187, 0.57, 18.034], [7.026, 5.538, 21.772], [4.378, 1.619, 16.472], [9.972, 6.888, 16.221], [7.357, 7.287, 23.586], [5.912, 3.788, 22.07], [9.752, 9.038, 21.564], [7.509, 2.477, 17.631], [1.257, 0.312, 20.026], [4.047, 5.086, 18.45], [4.281, 0.789, 14.617], [6.609, 2.219, 13.212], [-0.41, -0.177, 17.562], [8.088, 5.525, 14.977], [2.466, 8.457, 15.57], [5.126, 4.195, 11.715], [1.425, 10.451, 13.029], [9.675, 3.654, 12.654], [1.91, 2.427, 17.71], [9.863, 2.125, 14.1], [6.822, 5.694, 17.858], [9.137, 9.164, 14.75], [2.21, 2.693, 13.986], [5.404, 7.837, 15.106], [1.1, 8.735, 17.928], [5.351, 4.388, 15.975], [3.46, 5.541, 14.109], [1.614, 0.884, 16.003]]}, "run_times": ["melt and quench of 2 cells with the learned potential PET-MAD, 64 runs (162 atoms): 2,714 to 6,648 s each on 4 vCPUs (AMD EPYC, Intel Xeon).", "r²SCAN relaxation, 126 runs (162 atoms): 126 to 1,139 s each on 16 vCPUs (AMD EPYC, Intel Xeon).", "HSE06 single point, 3 runs (162 atoms): 479 to 527 s each on 16 vCPUs (AMD EPYC)."]}